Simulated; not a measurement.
{"formula": "Fr2AmF6", "space_group": "P-3m1", "property": "magnetic ordering temperature, exchange couplings and magnons", "method": {"name": "r²SCAN fit to collinear orders' energies, with a classical Monte Carlo", "program": "The DFT code and UppASD 6.0.2", "known_error": "Our tests had too few crystals with such spins to give its error."}, "notes": ["These values belong to the calculated collinear order, which may well not be the real one, and another order would have others.", "The couplings are from the energies of collinear orders, with the relaxed crystal held. 12 runs were made, in cells of up to 36 atoms. The k-meshes have 12 to 36 points. The order's distortion, which is averaged out of the structure, is left out of these runs too. It lowers the calculated order, so the model can understate that order's stability and its ordering temperature.", "The Curie–Weiss temperature is much rougher than an ordering temperature, and can have the wrong sign where couplings compete.", "With the same couplings, quantum spins S would have mean-field and Curie–Weiss temperatures (S + 1)/S times as large as these classical ones.", "The remaining notes are on the crystal's structure and ground state.", "Nearly all the compounds of Am and Fr from which the hull is built are copies of like elements' compounds, so a missing competing phase is likelier than usual.", "A partly filled 5f shell has several states in r²SCAN, and a calculation can end in one that is up to 0.1 eV per atom above the lowest, with another gap and another ranking of the magnetic orders. In our tests against measurement, r²SCAN bound trivalent americium too weakly, by about 0.8 eV for each Am atom, and tetravalent by 0.4. So it can make americium divalent where it really isn't.", "The ground state's moments on americium are the spins alone, without the orbital moments that spin–orbit coupling brings. In trivalent americium, the usual kind, the orbital moment cancels the spin, so americium may really have no moment.", "r²SCAN puts the filled 5f levels of americium too high and the empty ones too low, so the real gap may be much wider than r²SCAN's, as it was by 1.5 to 2 eV in our tests of three dioxides.", "r²SCAN can choose the wrong magnetic order, or give one to a crystal that really has none."], "caution": "Some of these results are doubtful; see the notes after them.", "structure": {"cell": {"a": 6.727, "c": 4.988}, "sites": [["Fr", "2d", "1/3", "2/3", 0.2959], ["Am", "1a", 0, 0, 0], ["F", "6i", 0.1573, 0.8427, 0.7743]], "relaxed_in": "r²SCAN", "starting_structure": "a guess, made by putting other elements into another crystal's structure, with its cell estimated from like compounds, by learned potentials and a fit to DFT's volumes"}, "values": {"curie_temperature_K": null}, "ground_state": {"method": "r²SCAN", "program": "dft", "energy_above_hull_meV_per_atom": 0, "magnetic_order": "ferromagnetic", "kind_of_order_is_decided_in_this_method": false}, "notes_on_the_results": {"notes": ["The fit is too poor for any of the figures below to be given as a value. Such a misfit comes from couplings of more than two spins, from orbitals that are filled differently in different orders, or from longer couplings than could be fitted.", "They are fitted to E = −Σ J e·e over pairs of unit vectors, so a positive J favours parallel spins. There are 3 couplings, out to 8.4 Å, which take in those of longer bonds. Of the couplings, 2 are too small to tell from none, and taken as none. The fit misses the energies by 1.3 meV per spin, where those energies span 4.7 meV per spin. The spins are Am 5.0 μB, by the orders' net moments. Spin–orbit coupling is left out, and the functional describes the f moments of Am badly, so what follows may be far from the truth.", "The chief couplings in meV, each with the first atom's number of such neighbours: Am–Am −0.30 (6 at 6.73 Å).", "All of one atom's couplings add up to: Am −1.81 meV.", "Cooled in UppASD, the model ends in a spiral or canted state, 1.4 meV per spin below this order. In that state the Am–Am pairs at 6.73 Å that are parallel in this order have a mean cosine of −0.50. The gain is under twice what the fit misses its own energies by, so it doesn't show which state is really lower.", "In a classical Monte Carlo (UppASD) the cooled state orders at 1.1 K, against 3.5 K in mean field. That state isn't the collinear order that was calculated. In one direction its order has next to no stiffness, since its layers or chains are hardly coupled or since couplings cancel, and a lone layer or chain of such spins never quite orders. So the Monte Carlo's figure is only an estimate: the temperature at which the order spreads across the finite sample that was simulated, or across one of its layers. Whether and where the real crystal orders would depend on its anisotropy and on quantum fluctuations, which are left out. The Curie–Weiss temperature is −7.0 K for these classical spins.", "The remaining notes are on the crystal's structure and ground state.", "The magnetic order is undecided, since the lowest states are too close to rank with confidence.", "A distortion to a lower symmetry strains the crystal by up to 1.2% and shifts atoms by up to 0.07 Å, which is averaged out in the structure that is given."]}, "run_times": {"this_property": ["r²SCAN single point, 6 runs (18 atoms, spin-polarised): from 50 s to 98 s (both of those: 24 k-points) on 4 vCPUs (Intel Xeon), summing to 7.1 min.", "r²SCAN single point, 6 runs (36 atoms, spin-polarised): from 47 s (12 k-points) to 4.9 min (18 k-points) on 16 vCPUs (Intel Xeon), summing to 14 min.", "UppASD, classical Heisenberg Monte Carlo temperature scan with the model's ground state (1 spin and 3 couplings per cell, supercells of some thousands of spins): 43 s on 16 vCPUs (Intel Xeon).", "Together these used 4.3 vCPU-hours."]}}